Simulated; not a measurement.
{"molecule": "Si(NH2)(OMe)3", "what": "The cross section and rate for the ionisation of aminotrimethoxysilane by electrons, with its polarisability, in the gas", "formula": "C3H11NO3Si", "ligands": {"NH2": "amido", "OMe": "methoxo"}, "about": "Each species is calculated as one molecule in vacuum, in its lowest form found. Molecules are chosen to fill series, and some have never been made.", "series": ["The ions of Si(OMe)3X, in the gas", "The ions of Si(NH2)X3, in the gas", "The ions of Si(NH2)₄₋ₙ(OMe)ₙ, in the gas", "The ions of Si(NH2)(OMe)ₙ, in the gas"], "method": {"structure": "The lowest form found of the neutral, a singlet, from starts that the learned potential OrbMol-v2 proposed. It was relaxed in ωB97X-D3(BJ), in PySCF.", "cross_section": "The binary-encounter-Bethe (BEB) model of Kim and Rudd (Phys. Rev. A 50, 3954), a formula with no fitted constant, on the binding and kinetic energies of Hartree–Fock orbitals from PySCF 2.15.1. Those are in def2-TZVP. The level with the largest share (96%) of the orbital that ωB97X-D3(BJ)'s ion lacks is moved to ωB97M-V's vertical ionisation energy, as is any that lies above that, and the others keep Hartree–Fock's energies, which are often too deep. The rates depend strongly on those levels, so they're rougher than the peak. It's the total over all the ions that a collision gives, but leaves out excitation followed by autoionisation. Orbitals of like energies are listed together. Atoms beyond Ne have that basis uncontracted, and SBKJC core potentials, after Huo and Kim (Chem. Phys. Lett. 319, 576). Ionisation from those cores is left out.", "on_G₀W₀'s_levels": "The same sum, on ωB97X-D3(BJ)'s orbitals in that basis, with their binding energies from PySCF's G₀W₀ (density-fitted, by analytic continuation), and with no level moved. Each estimates a band of the photoelectron spectrum, without spin–orbit coupling, though beyond about 20 eV a real band often breaks up into satellites. Levels that DFT puts deeper than 40 eV only keep DFT's energies, and are marked so. A level's make-up is Löwdin's, in the free atoms' orbitals.", "dipole_and_polarisability": "ωB97M-V without its VV10 term, in PySCF, with all electrons in x2c-TZVPPall and diffuse functions. The polarisability is the electronic part alone, from the dipole in small static fields."}, "checks_against_measurements": ["On 13 measured peak cross sections of main-group molecules (etchants, CO2 and halides of Si, Ga, Ge and Sn), BEB on Hartree–Fock's levels is off by a mean of 1.54 Å² (20.6%), and it misses the limits that were set beforehand (20% in values, 50% in their differences, and 85% of those with the right sign). Its mean signed error is -9.8%, and its largest is 3.71 Å². Its differences between related molecules are 38% off, and 10 of the 11 that are clearly not zero have the right sign. On those 13, BEB on G₀W₀'s levels is off by 22.7%, and misses the limits too. On 7 more (alcohols, oxides of nitrogen and C2H2), which are too few to judge, the two are off by 12.5% and 20.6%, or 16.1% and 19.5% with a rough value for SiMe4.", "The rates, and the cross sections away from the peak, aren't checked.", "On 240 measured photoelectron bands up to 20 eV, of 50 small closed-shell molecules with no metal (matched in order), G₀W₀ is off by a mean of 0.24 eV (1.6%) and at most 1.0 eV, which passes the limit of 3% that was set beforehand. On 58 measured first bands of closed shells, many with heavy atoms, G₀W₀ is off by a mean of 0.15 eV (1.3%) and at most 0.5 eV, which passes the limit of 3% that was set beforehand. Radicals' aren't checked.", "On 16 measured polarisabilities (of hydrides, halides, three metallocenes and OsO4), ωB97M-V is off by a mean of 0.31 Å³ (3.6%), which passes the limit of 6% that was set beforehand, as do its trends. It had no case like this one, so this counts as unchecked."], "vertical_ionisation_energy_eV": {"ωB97M-V": 9.87, "PBE0-D3(BJ)": 9.47, "r²SCAN-D4": 9.08, "B2GP-PLYP-D3(BJ)": 9.88, "CCSD(T)": 9.95}, "Hartree–Fock_orbitals_[binding_eV,kinetic_eV,electrons]": [[11.1, 44.7, 2, "moved to the ionisation energy"], [12.1, 52.7, 4], [12.6, 49.8, 4], [13.0, 46.6, 2], [13.3, 44.9, 2], [15.7, 44.0, 2], [16.0, 39.5, 2], [16.2, 43.9, 2], [16.4, 36.8, 2], [16.9, 38.2, 4], [17.5, 38.3, 4], [17.9, 41.1, 2], [18.3, 37.9, 2], [19.7, 40.7, 2], [25.0, 41.3, 6], [30.8, 49.0, 2], [36.2, 70.7, 4], [37.2, 65.1, 2], [306.7, 436.0, 6], [422.5, 601.8, 2], [558.9, 794.4, 6]], "BEB_cross_section_Å²": {"10 eV": 0.0141, "12 eV": 0.241, "15 eV": 1.4, "20 eV": 4.49, "30 eV": 10.2, "50 eV": 15.5, "70 eV": 17.1, "100 eV": 17.2, "200 eV": 14.3, "500 eV": 8.66, "1000 eV": 5.32}, "its_peak": {"eV": 86, "Å²": 17.4}, "BEB_rate_coefficient_for_Maxwellian_electrons_m³_per_s": {"kT = 2 eV": {"value": 2.2e-16, "with_the_methods'_highest_and_lowest_ionisation_energies": [2.1e-16, 2.9e-16]}, "kT = 3 eV": {"value": 2.1e-15, "with_the_methods'_highest_and_lowest_ionisation_energies": [2.1e-15, 2.4e-15]}, "kT = 5 eV": {"value": 1.6e-14, "with_the_methods'_highest_and_lowest_ionisation_energies": [1.6e-14, 1.8e-14]}, "kT = 10 eV": {"value": 9.9e-14, "with_the_methods'_highest_and_lowest_ionisation_energies": [9.9e-14, 1e-13]}}, "on_G₀W₀'s_levels": {"G₀W₀_levels_[binding_eV,kinetic_eV,electrons,make-up]": [[10.1, 48.1, 2, "72% N 2p, 22% O 2p"], [10.9, 56.0, 4, "70% O 2p"], [11.3, 53.0, 2, "64% O 2p"], [11.6, 53.6, 2, "61% O 2p"], [11.9, 49.8, 2, "50% O 2p"], [12.2, 48.0, 2, "50% O 2p, 21% H 1s"], [14.6, 44.2, 2, "31% N 2p, 23% C 2p"], [15.1, 35.9, 4, "46% C 2p, 24% H 1s"], [15.1, 41.8, 2, "41% C 2p, 34% O 2p"], [15.5, 39.1, 2, "40% C 2p, 34% O 2p"], [15.7, 34.2, 2, "45% C 2p, 28% O 2p"], [16.2, 36.4, 2, "28% O 2p, 27% C 2p"], [16.4, 40.9, 4, "39% O 2p, 26% C 2p"], [17.2, 37.2, 2, "41% N 2p, 23% H 1s"], [18.1, 40.7, 2, "34% O 2p"], [22.5, 43.0, 6, "38% C 2s, 30% H 1s"], [26.9, 49.8, 2, "60% N 2s, 25% H 1s"], [30.8, 70.9, 4, "66% O 2s"], [31.7, 64.4, 2, "62% O 2s"], [280.7, 435.6, 6, "99% C 1s", "DFT's"], [391.4, 601.3, 2, "100% N 1s", "DFT's"], [522.5, 793.8, 6, "100% O 1s", "DFT's"]], "BEB_cross_section_Å²": {"12 eV": 0.446, "15 eV": 2.03, "20 eV": 6.02, "30 eV": 12.3, "50 eV": 18.1, "70 eV": 19.6, "100 eV": 19.5, "200 eV": 16.0, "500 eV": 9.61, "1000 eV": 5.88}, "its_peak": {"eV": 82, "Å²": 19.8}, "BEB_rate_coefficient_for_Maxwellian_electrons_m³_per_s": {"kT = 2 eV": 3.2e-16, "kT = 3 eV": 3e-15, "kT = 5 eV": 2.1e-14, "kT = 10 eV": 1.2e-13}, "agreement": "Its first level, at 10.11 eV, is 2% above ωB97M-V's vertical ionisation energy. Its peak is 14% above that on Hartree–Fock's levels, and its rate at kT = 3 eV is 41% above theirs."}, "in_ωB97M-V": {"dipole_moment_D": 1.12, "mean_polarisability_Å³": 12.1}, "atoms_in_ωB97X-D3(BJ)_Å": "Si 0.000 0.000 0.000; N 1.428 -0.205 -0.901; H 2.160 0.486 -0.901; H 1.455 -0.799 -1.713; C -0.941 2.383 -0.765; O -1.143 0.989 -0.626; H -0.061 2.600 -1.397; H -0.797 2.864 0.217; H -1.829 2.819 -1.248; C -2.004 -1.677 0.558; O -0.674 -1.480 0.102; H -2.222 -2.755 0.528; H -2.727 -1.145 -0.081; H -2.127 -1.323 1.595; C 1.288 0.038 2.346; O 0.393 0.667 1.445; H 1.478 0.725 3.186; H 2.248 -0.204 1.860; H 0.857 -0.896 2.745", "run_times": ["ωB97X-D3(BJ) relaxations of a neutral species, with its vibrations, and its single points in four functionals and with spin–orbit coupling, and its ions at that structure, its Hartree–Fock orbitals and its dipole in small fields, in PySCF (19 atoms): 828 s on 8 vCPUs (Intel Xeon).", "ωB97X-D3(BJ) single points of a neutral and its cation, with the neutral's Hartree–Fock orbitals and G0W0 levels, in PySCF (19 atoms): 113 s on 8 vCPUs (AMD EPYC)."]}